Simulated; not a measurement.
{"material": "amorphous SiO₂/largely crystalline HfO₂ with an oxide layer of 75% Nb and 25% Sr", "family": "dipole layers between amorphous silica and largely crystalline hafnia", "design": {"dopant": "Sr", "codopant": "Nb", "share": 75}, "added_cations_1e14_per_cm2": {"Nb": 5.44, "Sr": 1.81}, "method": "Learned potentials made this structure. NEP89 quenched the two films, and PET-MAD relaxed them, and then, with every mass set to 25 u, melted the middle of the stack at 5000 K, held it at 3200 K for 4.5 ps, cooled it to 1400 K in 9 ps and then to 100 K, and relaxed it. r²SCAN at 500 eV (PAW, Γ point, dipole correction) then relaxed it for up to 12 steps, towards 0.12 eV/Å. Atoms tagged 0 stayed where the potentials put them, and those tagged 2 moved as one body. The undoped stacks' and crystalline oxides' values were calculated beforehand in the DFT code, with the same PAW files. A threshold shift is the vacuum step of a blank, which is the same stack with a layer of HfO₂, less this stack's.", "check_against_measurements": "This method missed its check: for six elements, differences between mean shifts were 0.32 V off, where 0.25 was allowed and predicting no change gives 0.44. That supports a large change's direction, and not its size. The other quantities are unchecked. No measured shift was compared for Nb. Measured with Sr alone, in other stacks: the most negative of five caps of unknown dose (Kirsch et al., Applied Physics Letters, 2008), whose shifts were 0.25 to 0.6 V in size (Sivasubramani et al., VLSI Symposium 2007).", "limits": "There is no silicon channel, gate metal or fixed charge, and the layer was put at the interface by hand. The potentials have no explicit long-range electrostatics. PET-MAD's energies favour large dipoles more than r²SCAN's do, so it probably exaggerates differences between layers. The slab's free faces can set its gap. The melt's height is fixed by an assumed volume for each oxide, which the added thickness mostly repeats.", "note": "This is one small glass. Its step scatters from glass to glass by 0.6 to 1.2 V, depending on the layer, so only the mean of many is a prediction. A state's shares are as the DFT code divides it among the atoms, and another division would give other shares.", "zero_of_the_shifts": "The blank only adds HfO₂ to HfO₂, which should shift nothing, yet its vacuum step lies 0.26 ± 0.05 V from that of the stack with no layer, for an unknown cause. So the zero of these shifts is unsure by about that much, and those from the blank were mostly more negative than the measured ones.", "threshold_shift_of_all_cells_V": {"mean": -0.516, "standard_error": 0.071, "cells": 128, "mean_from_the_stack_with_no_layer": -0.252}, "r2SCAN": {"vacuum_step_hafnia_less_silica_eV": -1.821, "slab_gap_eV": 2.464, "highest_filled_state_shares": {"O": 0.94, "Si": 0.05, "Hf": 0.0, "Nb": 0.0, "Sr": 0.01}, "lowest_empty_state_shares": {"O": 0.31, "Si": 0.01, "Hf": 0.02, "Nb": 0.66, "Sr": 0.0}, "threshold_shift_V": 0.125, "largest_force_left_eV_per_angstrom": 0.169, "dopants": {"Nb": {"effective_coordination_number": 4.65, "oxygen_bond_angstrom": 1.917, "share_of_its_oxygens_on_Si": 0.31, "share_of_its_oxygens_on_Hf": 0.5}, "Sr": {"effective_coordination_number": 4.74, "oxygen_bond_angstrom": 2.512, "share_of_its_oxygens_on_Si": 0.78, "share_of_its_oxygens_on_Hf": 0.11}}, "Si_O_Si_bridges": 42, "oxygens_on_one_Si": 12, "O_O_bonds": 0}, "structure_from_the_learned_potentials": {"cell_angstrom": [10.5, 10.5, 30.0], "elements": "O O O O O Si Si O O O O O O O Si O O Si O O O Si Si Si Si O O Si O O O Si O Si O O O O O O O Si O O O Si O Si O O Si Si O O Si O Si O O Si Si O O O Si O Si O O Si O Si O O O O Hf Hf O Hf Hf O O O O O O O O Hf O O Hf Hf O Hf O Hf Hf O O O Hf O Hf Hf O Hf O Hf O O O O Hf O Hf Hf O Hf O Hf O Hf O O O O O O O O O O O O O O O Hf Hf Hf O O Nb O O O O O O Nb O Nb O Nb O O Nb O O Sr O Nb O O Sr O O", "tags": "0001000011000001111000010111010011111001001001101011111011010011100111102112122122111112222121222111112112221121221212221112111222121122212121121111111111111111111111111", "positions_angstrom": [[8.595, 2.858, 5.414], [7.49, 2.323, 7.724], [4.572, 2.184, 8.009], [3.382, 7.847, 13.171], [8.938, 7.068, 8.666], [7.246, 3.088, 6.315], [4.482, 1.883, 6.42], [7.182, 4.684, 6.598], [7.901, 3.062, 11.761], [4.573, 10.492, 9.775], [0.291, 10.341, 8.079], [3.583, 8.041, 5.962], [9.866, 8.601, 6.373], [5.073, 6.066, 6.526], [10.054, 2.414, 6.016], [9.952, 4.721, 11.76], [1.034, 3.13, 10.428], [4.675, 1.596, 9.549], [3.386, 2.084, 10.384], [5.875, 2.416, 5.736], [7.478, 7.368, 6.564], [3.532, 6.531, 6.566], [8.811, 2.454, 8.646], [4.405, 7.763, 11.967], [6.568, 6.095, 7.101], [9.131, 3.812, 9.501], [2.071, 9.799, 10.688], [3.045, 3.652, 13.971], [2.935, 6.519, 8.087], [3.196, 4.711, 10.23], [10.207, 0.818, 5.678], [3.209, 9.513, 6.55], [2.571, 3.463, 12.474], [0.696, 9.276, 11.536], [0.455, 10.319, 12.838], [1.751, 9.584, 15.028], [8.94, 1.144, 9.545], [2.65, 5.409, 5.753], [6.499, 6.269, 8.722], [5.975, 2.145, 10.336], [4.184, 0.282, 6.174], [2.167, 3.931, 6.294], [0.822, 5.574, 9.586], [8.343, 9.506, 8.191], [10.048, 2.59, 7.626], [7.65, 6.878, 9.724], [3.481, 2.24, 14.671], [9.527, 10.202, 9.088], [7.811, 5.69, 10.768], [0.786, 3.398, 5.59], [2.565, 3.338, 10.881], [0.324, 10.022, 14.47], [9.981, 9.488, 10.445], [3.892, 7.98, 10.424], [10.48, 4.349, 10.258], [2.064, 4.099, 7.928], [3.357, 9.386, 9.763], [9.879, 8.678, 14.748], [1.741, 9.798, 5.954], [8.335, 4.622, 11.848], [8.673, 8.107, 7.397], [3.147, 9.31, 8.152], [0.737, 7.804, 12.064], [5.379, 9.091, 12.196], [6.979, 9.235, 11.852], [3.262, 2.797, 5.889], [2.335, 5.307, 8.999], [7.276, 8.259, 10.547], [7.248, 0.34, 11.727], [6.742, 1.908, 11.771], [7.713, 8.668, 13.17], [0.245, 10.005, 6.489], [3.922, 2.746, 24.519], [6.15, 7.067, 14.812], [4.977, 0.826, 18.929], [1.481, 2.745, 24.58], [8.806, 1.033, 20.385], [2.63, 4.495, 24.154], [9.13, 7.994, 22.565], [6.296, 9.667, 19.325], [0.042, 6.244, 23.055], [9.171, 9.75, 24.515], [3.769, 5.256, 16.694], [2.498, 9.73, 20.785], [10.149, 1.128, 18.736], [5.008, 6.249, 20.912], [5.632, 0.657, 15.246], [9.17, 2.749, 24.518], [6.729, 2.747, 24.572], [2.629, 0.994, 24.153], [6.41, 0.997, 22.754], [5.369, 4.481, 19.07], [7.876, 4.496, 24.147], [6.306, 6.322, 19.26], [1.48, 9.743, 24.578], [0.043, 2.746, 23.049], [9.133, 1.003, 22.562], [3.834, 4.447, 20.418], [3.683, 0.981, 20.474], [7.734, 9.75, 20.799], [5.009, 7.959, 18.966], [10.475, 4.458, 19.125], [2.629, 7.993, 24.155], [2.466, 2.776, 20.756], [0.977, 6.439, 19.17], [5.292, 6.247, 23.045], [6.406, 4.497, 22.756], [7.877, 7.996, 24.147], [1.907, 4.407, 14.828], [9.782, 2.007, 16.769], [3.882, 0.997, 22.568], [2.496, 4.186, 18.79], [6.73, 6.247, 24.571], [3.923, 9.749, 24.525], [8.853, 8.012, 20.46], [3.881, 8.001, 22.568], [1.089, 9.752, 19.352], [7.879, 0.997, 24.145], [1.158, 0.996, 22.764], [0.045, 9.744, 23.049], [7.707, 6.198, 20.72], [8.91, 4.546, 20.4], [5.001, 2.66, 20.828], [5.292, 2.746, 23.046], [8.468, 6.444, 15.93], [7.489, 8.022, 18.934], [7.777, 2.88, 20.245], [1.156, 4.497, 22.768], [1.482, 6.244, 24.586], [3.925, 6.247, 24.522], [5.89, 2.244, 13.103], [6.73, 9.747, 24.573], [9.666, 3.839, 15.858], [10.261, 9.856, 20.867], [9.127, 4.503, 22.563], [3.878, 4.501, 22.565], [9.171, 6.246, 24.527], [1.122, 6.074, 17.146], [1.158, 7.991, 22.766], [3.617, 7.961, 20.436], [5.291, 9.748, 23.05], [6.239, 2.488, 18.717], [2.139, 1.013, 19.043], [6.408, 7.998, 22.756], [8.038, 8.159, 15.017], [10.243, 6.321, 20.877], [7.747, 5.257, 13.224], [10.116, 0.758, 15.309], [1.092, 2.779, 17.308], [5.317, 6.398, 12.159], [4.441, 4.486, 14.063], [8.14, 4.66, 16.48], [10.292, 2.648, 20.862], [2.173, 4.598, 16.79], [2.526, 6.17, 20.48], [5.411, 2.385, 15.131], [7.473, 9.288, 16.181], [6.704, 4.195, 15.325], [5.977, 5.631, 13.778], [5.016, 9.72, 20.924], [10.249, 8.102, 18.982], [3.753, 10.167, 13.961], [7.462, 0.762, 18.859], [1.145, 2.747, 19.349], [5.278, 2.703, 16.967], [7.947, 2.746, 17.335], [1.35, 7.062, 14.14], [7.855, 5.162, 18.369], [2.218, 8.128, 18.901]]}, "structure_after_r2SCAN": {"cell_angstrom": [10.5, 10.5, 30.0], "elements": "O O O O O Si Si O O O O O O O Si O O Si O O O Si Si Si Si O O Si O O O Si O Si O O O O O O O Si O O O Si O Si O O Si Si O O Si O Si O O Si Si O O O Si O Si O O Si O Si O O O O Hf Hf O Hf Hf O O O O O O O O Hf O O Hf Hf O Hf O Hf Hf O O O Hf O Hf Hf O Hf O Hf O O O O Hf O Hf Hf O Hf O Hf O Hf O O O O O O O O O O O O O O O Hf Hf Hf O O Nb O O O O O O Nb O Nb O Nb O O Nb O O Sr O Nb O O Sr O O", "tags": "0001000011000001111000010111010011111001001001101011111011010011100111102112122122111112222121222111112112221121221212221112111222121122212121121111111111111111111111111", "positions_angstrom": [[8.595, 2.858, 5.414], [7.49, 2.323, 7.724], [4.572, 2.184, 8.009], [3.38, 7.761, 13.073], [8.938, 7.068, 8.666], [7.246, 3.088, 6.315], [4.482, 1.883, 6.42], [7.182, 4.684, 6.598], [7.93, 3.016, 11.7], [4.661, 10.419, 9.739], [0.291, 10.341, 8.079], [3.583, 8.041, 5.962], [9.866, 8.601, 6.373], [5.073, 6.066, 6.526], [10.054, 2.414, 6.016], [9.994, 4.664, 11.722], [0.981, 3.071, 10.284], [4.692, 1.523, 9.501], [3.307, 1.938, 10.193], [5.875, 2.416, 5.736], [7.478, 7.368, 6.564], [3.532, 6.531, 6.566], [8.811, 2.454, 8.646], [4.464, 7.729, 11.922], [6.568, 6.095, 7.101], [9.107, 3.838, 9.463], [2.158, 9.69, 10.701], [3.137, 3.597, 13.682], [2.935, 6.519, 8.087], [3.166, 4.623, 10.219], [10.207, 0.818, 5.678], [3.209, 9.513, 6.55], [2.547, 3.083, 12.315], [0.75, 9.135, 11.458], [0.585, 10.122, 12.813], [1.686, 9.442, 15.091], [8.948, 1.147, 9.55], [2.65, 5.409, 5.753], [6.499, 6.269, 8.722], [5.944, 2.109, 10.339], [4.184, 0.282, 6.174], [2.167, 3.931, 6.294], [0.824, 5.582, 9.574], [8.343, 9.506, 8.191], [10.048, 2.59, 7.626], [7.658, 6.863, 9.725], [3.497, 2.293, 14.612], [9.527, 10.202, 9.088], [7.845, 5.654, 10.735], [0.786, 3.398, 5.59], [2.52, 3.193, 10.724], [0.301, 9.864, 14.424], [10.024, 9.473, 10.423], [3.984, 7.905, 10.36], [10.481, 4.338, 10.199], [2.064, 4.099, 7.928], [3.434, 9.32, 9.74], [9.772, 8.614, 14.766], [1.741, 9.798, 5.954], [8.378, 4.572, 11.789], [8.673, 8.107, 7.397], [3.147, 9.31, 8.152], [0.724, 7.651, 11.943], [5.353, 9.117, 12.15], [6.968, 9.208, 11.876], [3.262, 2.797, 5.889], [2.335, 5.307, 8.999], [7.319, 8.223, 10.595], [7.322, 0.286, 11.669], [6.8, 1.84, 11.71], [7.613, 8.679, 13.267], [0.245, 10.005, 6.489], [4.426, 2.457, 24.131], [6.13, 6.975, 14.825], [5.438, 0.499, 18.554], [1.984, 2.456, 24.192], [9.282, 0.754, 20.017], [3.134, 4.206, 23.766], [9.634, 7.705, 22.178], [6.838, 9.365, 18.735], [0.545, 5.955, 22.668], [9.675, 9.46, 24.128], [4.142, 4.65, 16.179], [2.984, 9.445, 20.393], [10.579, 0.994, 18.371], [5.503, 5.99, 20.564], [5.461, 0.424, 15.03], [9.674, 2.46, 24.13], [7.233, 2.458, 24.185], [3.133, 0.705, 23.765], [6.914, 0.708, 22.367], [5.801, 4.248, 18.717], [8.38, 4.207, 23.759], [6.798, 6.056, 18.958], [1.984, 9.454, 24.19], [0.547, 2.457, 22.662], [9.636, 0.714, 22.174], [4.28, 4.207, 20.043], [4.171, 0.661, 20.082], [8.242, 9.464, 20.313], [5.511, 7.637, 18.549], [10.864, 4.125, 18.68], [3.133, 7.704, 23.768], [2.99, 2.502, 20.347], [1.524, 6.12, 18.827], [5.795, 5.958, 22.658], [6.91, 4.208, 22.368], [8.38, 7.706, 23.76], [2.016, 4.463, 14.456], [10.09, 1.941, 16.526], [4.386, 0.708, 22.18], [2.838, 4.06, 18.473], [7.234, 5.958, 24.183], [4.427, 9.46, 24.137], [9.365, 7.733, 20.075], [4.385, 7.712, 22.181], [1.602, 9.437, 18.939], [8.383, 0.708, 23.757], [1.662, 0.706, 22.376], [0.549, 9.455, 22.661], [8.204, 5.927, 20.418], [9.377, 4.286, 20.034], [5.507, 2.363, 20.425], [5.796, 2.457, 22.659], [8.496, 6.351, 15.736], [8.026, 7.67, 18.578], [8.273, 2.603, 19.951], [1.66, 4.208, 22.38], [1.986, 5.955, 24.198], [4.429, 5.958, 24.134], [5.975, 2.121, 13.062], [7.234, 9.458, 24.186], [9.949, 3.774, 15.58], [10.774, 9.594, 20.46], [9.631, 4.213, 22.175], [4.382, 4.211, 22.178], [9.675, 5.957, 24.139], [1.601, 5.897, 16.793], [1.662, 7.702, 22.379], [4.16, 7.714, 20.05], [5.795, 9.458, 22.662], [6.652, 2.207, 18.488], [2.588, 0.743, 18.663], [6.911, 7.708, 22.369], [7.932, 8.098, 15.093], [10.758, 5.993, 20.492], [7.821, 5.223, 13.172], [10.105, 0.697, 15.064], [1.539, 2.533, 16.91], [5.488, 6.463, 12.129], [4.514, 4.414, 13.532], [8.351, 4.476, 16.171], [10.826, 2.381, 20.507], [2.458, 4.302, 16.394], [3.044, 5.922, 20.173], [5.44, 2.173, 14.998], [7.321, 9.075, 16.454], [6.783, 4.056, 15.163], [6.04, 5.564, 13.718], [5.534, 9.404, 20.498], [10.773, 7.793, 18.622], [3.506, 10.14, 13.738], [7.944, 0.556, 18.48], [1.614, 2.484, 18.992], [5.599, 2.398, 16.814], [8.244, 2.595, 17.006], [1.333, 6.93, 14.066], [8.309, 4.903, 18.068], [2.743, 7.823, 18.534]]}, "run_times": ["melt and quench of 2 cells with the learned potential PET-MAD, 64 runs (169 atoms): 2,205 to 4,944 s each on 4 vCPUs (AMD EPYC, Intel Xeon).", "r²SCAN relaxation, 128 runs (169 atoms): 111 to 1,099 s each on 16 vCPUs (AMD EPYC, Intel Xeon).", "HSE06 single point, 4 runs (169 atoms): 455 to 618 s each on 16 vCPUs (AMD EPYC)."]}